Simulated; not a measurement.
{"formula": "Rb2CeYSe4", "space_group": "P2/m", "property": "magnetic ground state among collinear orders", "method": {"name": "r²SCAN+rVV10", "program": "dft", "known_error": "On compounds of Ce, Yb and the actinides in our tests, it told rightly whether a magnet has a net moment or is an antiferromagnet in 29 of 41, and gave moments to 30 of 43 that have no magnetic order. Its competing phases and elements may have used any of our builds. Put on one zero, their energies agreed within 0.13 meV per atom in nine of ten, but about one magnetic run in fifty ended in another state."}, "notes": ["The moments are spins alone, and a site's is that within a sphere whose radius is about 0.4 of its atom's shortest bond.", "r²SCAN leaves the 4f electron of trivalent Ce at the Fermi level, which can make an insulator a metal. A partly filled 4f shell has several states in r²SCAN, and a calculation can end in one that is up to 0.1 eV per atom above the lowest.", "The moment on Ce is the spin alone, without the orbital moment, which opposes the spin and is usually larger."], "caution": "Some of these results are doubtful; see the notes after them.", "structure": {"cell": {"a": 7.445, "b": 4.296, "c": 8.269, "beta": 107.42}, "sites": [["Rb", "1a", 0, 0, 0], ["Rb", "1e", 0.5, 0.5, 0], ["Ce", "1f", 0, 0.5, 0.5], ["Y", "1g", 0.5, 0, 0.5], ["Se", "2m", 0.2427, 0, 0.7018], ["Se", "2n", 0.2751, 0.5, 0.3013]], "relaxed_in": "r²SCAN+rVV10", "starting_structure": "a calculated one from the Alexandria database"}, "values": {"magnetic_order": "antiferromagnetic", "kind_of_order_is_decided_in_this_method": false, "net_moment_μB_per_formula_unit": 0.0, "site_moments_μB": {"Ce": [1.01, -1.01]}, "list_of_orders": [{"order": "the ground state's order (spins opposed in all of the Ce–Ce pairs at 4.30 Å, none at 7.45 Å and none at 8.27 Å)", "energy_meV_per_magnetic_atom": -0.5}, {"order": "spins opposed in all of the Ce–Ce pairs at 4.30 Å, none at 7.45 Å and all at 8.27 Å", "energy_meV_per_magnetic_atom": -0.4}, {"order": "spins opposed in all of the Ce–Ce pairs at 4.30 Å, all at 7.45 Å and none at 8.27 Å", "energy_meV_per_magnetic_atom": -0.3}, {"order": "spins opposed in all of the Ce–Ce pairs at 4.30 Å, all at 7.45 Å and all at 8.27 Å", "energy_meV_per_magnetic_atom": -0.2}, {"order": "parallel spins", "energy_meV_per_magnetic_atom": 0}]}, "ground_state": {"method": "r²SCAN+rVV10", "program": "dft", "energy_above_hull_meV_per_atom": 6}, "notes_on_the_results": {"notes": ["By their coarse meshes of k-points, the list's energies can be several meV off.", "The lowest orders that were compared lie within 1 meV per magnetic atom of each other, so in this method the crystal would order only below about 10 K, if at all, unless other pairs of spins couple more strongly.", "The magnetic order is undecided, since the lowest states are too close to rank with confidence. One of them has a net moment of 1.0 μB per formula unit, and the values are for another. Spins are opposed in all of the Ce–Ce pairs at 4.30 Å. The spins form alternating (010) layers, 4.3 Å apart.", "This is the lowest state found from nine collinear starts. The list's distances and energies, per Ce, are from rougher runs with fewer k-points, on the structure relaxed from parallel spins. With the full k-points, and relaxed only where that promised a gain, this state lies 0.3 meV per Ce below parallel spins. Relaxing this order promised next to no gain, so its structure is the one to which the parallel start relaxed. The gap depends on the order: in r²SCAN+rVV10 and on the same k-points, another state, with a net moment of 1.0 μB per formula unit, has a gap that is 0.07 eV narrower. The list leaves out further states, from −0.1 up.", "Beside the open 4f shell of trivalent Ce, the gap in r²SCAN+rVV10 usually opens at the 4f levels, and one of this size was typically a third of HSE06's in our tests."]}}